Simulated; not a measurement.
{"material": "amorphous SiO₂/largely crystalline HfO₂ with an oxide layer of 75% B and 25% Lu", "family": "dipole layers between amorphous silica and largely crystalline hafnia", "design": {"dopant": "Lu", "codopant": "B", "share": 75}, "added_cations_1e14_per_cm2": {"B": 5.44, "Lu": 1.81}, "method": "Learned potentials made this structure. NEP89 quenched the two films, and PET-MAD relaxed them, and then, with every mass set to 25 u, melted the middle of the stack at 5000 K, held it at 3200 K for 4.5 ps, cooled it to 1400 K in 9 ps and then to 100 K, and relaxed it. r²SCAN at 500 eV (PAW, Γ point, dipole correction) then relaxed it for up to 12 steps, towards 0.12 eV/Å. Atoms tagged 0 stayed where the potentials put them, and those tagged 2 moved as one body. The undoped stacks' and crystalline oxides' values were calculated beforehand in the DFT code, with the same PAW files. A threshold shift is the vacuum step of a blank, which is the same stack with a layer of HfO₂, less this stack's.", "check_against_measurements": "This method missed its check: for six elements, differences between mean shifts were 0.32 V off, where 0.25 was allowed and predicting no change gives 0.44. That supports a large change's direction, and not its size. The other quantities are unchecked. No measured shift was compared for B. No measured shift was compared for Lu.", "limits": "There is no silicon channel, gate metal or fixed charge, and the layer was put at the interface by hand. The potentials have no explicit long-range electrostatics. PET-MAD's energies favour large dipoles more than r²SCAN's do, so it probably exaggerates differences between layers. The slab's free faces can set its gap. The melt's height is fixed by an assumed volume for each oxide, which the added thickness mostly repeats.", "note": "This is one small glass. Its step scatters from glass to glass by 0.6 to 1.2 V, depending on the layer, so only the mean of many is a prediction. A state's shares are as the DFT code divides it among the atoms, and another division would give other shares.", "zero_of_the_shifts": "The blank only adds HfO₂ to HfO₂, which should shift nothing, yet its vacuum step lies 0.26 ± 0.05 V from that of the stack with no layer, for an unknown cause. So the zero of these shifts is unsure by about that much, and those from the blank were mostly more negative than the measured ones. This layer's mean shift is negative from the blank and positive from the stack with no layer, so the calculation doesn't show which way it moves a threshold.", "threshold_shift_of_all_cells_V": {"mean": -0.133, "standard_error": 0.079, "cells": 128, "mean_from_the_stack_with_no_layer": 0.132}, "r2SCAN": {"vacuum_step_hafnia_less_silica_eV": -1.534, "slab_gap_eV": 3.212, "highest_filled_state_shares": {"O": 0.86, "Si": 0.01, "Hf": 0.0, "Lu": 0.13, "B": 0.0}, "lowest_empty_state_shares": {"O": 0.4, "Si": 0.0, "Hf": 0.6, "Lu": 0.0, "B": 0.0}, "threshold_shift_V": -0.296, "largest_force_left_eV_per_angstrom": 0.111, "dopants": {"B": {"effective_coordination_number": 3.05, "oxygen_bond_angstrom": 1.385, "share_of_its_oxygens_on_Si": 0.18, "share_of_its_oxygens_on_Hf": 0.65}, "Lu": {"effective_coordination_number": 4.92, "oxygen_bond_angstrom": 2.182, "share_of_its_oxygens_on_Si": 0.3, "share_of_its_oxygens_on_Hf": 0.3}}, "Si_O_Si_bridges": 46, "oxygens_on_one_Si": 4, "O_O_bonds": 0}, "structure_from_the_learned_potentials": {"cell_angstrom": [10.5, 10.5, 29.0], "elements": "O O Si O O Si O O O O Si Si O Si O O Si Si Si O Si O O O Si Si O O O O Si Si O O O O Si O O O O O Si O Si Si O Si O O O O Si O O O O O O O O Si O Si Si Si O O Si O O O O O Hf O O O O O O Hf Hf Hf Hf O Hf Hf O O O O O O O Hf O Hf O O O O O O Hf O Hf Hf O O Hf O Hf O O O O O Hf Hf Hf O O Hf O O O Hf O O O Hf Hf O O Hf O O O O Hf Hf O O O O Lu O B B O B O O Lu B O O B O O O B O", "tags": "10011100110111100111001010010100011010000001010000110001011001111111010121122121211112211111222221211221122211222122111111112222111221221211222211111111111111111111", "positions_angstrom": [[8.78, 7.258, 11.743], [4.109, 6.675, 7.558], [1.584, 4.051, 8.081], [9.191, 9.72, 12.354], [6.971, 5.277, 11.37], [0.905, 4.236, 12.459], [2.352, 7.379, 5.805], [8.678, 5.124, 7.698], [3.148, 2.05, 10.11], [8.502, 3.491, 9.737], [1.629, 8.667, 6.526], [7.664, 6.28, 12.476], [0.764, 8.135, 12.729], [1.603, 8.734, 9.743], [6.975, 0.605, 12.085], [1.655, 8.47, 8.152], [7.398, 9.168, 8.614], [2.042, 7.214, 12.243], [8.308, 0.111, 11.319], [2.29, 3.425, 12.162], [3.836, 0.393, 6.383], [2.869, 3.189, 7.613], [4.156, 6.194, 15.859], [0.127, 3.354, 7.917], [4.984, 7.592, 12.426], [7.943, 5.652, 6.334], [7.91, 9.407, 5.514], [0.064, 8.753, 10.308], [6.96, 10.434, 7.694], [2.314, 7.602, 10.681], [5.672, 6.67, 7.978], [6.789, 10.482, 6.073], [5.194, 10.15, 5.833], [2.419, 10.115, 9.935], [5.104, 9.183, 12.37], [5.534, 3.272, 6.74], [9.947, 8.393, 11.795], [0.074, 8.82, 6.038], [6.182, 8.06, 8.674], [6.534, 6.389, 6.647], [7.602, 4.289, 5.462], [2.514, 9.981, 6.131], [3.943, 3.288, 6.384], [4.982, 0.263, 10.373], [9.007, 8.393, 6.24], [5.35, 0.224, 11.964], [3.984, 0.674, 7.989], [2.973, 6.073, 6.552], [8.116, 2.613, 7.365], [3.692, 1.853, 5.629], [10.435, 3.832, 11.231], [2.017, 4.324, 9.65], [9.042, 3.619, 8.213], [3.614, 4.779, 5.73], [7.008, 1.477, 5.429], [4.933, 6.811, 10.998], [8.846, 6.849, 5.687], [1.431, 5.753, 12.422], [8.348, 3.205, 12.667], [8.65, 8.45, 7.838], [5.913, 5.393, 8.946], [3.63, 0.634, 9.57], [9.206, 1.394, 10.959], [9.067, 3.001, 11.183], [3.003, 3.526, 10.693], [5.569, 5.379, 10.546], [8.506, 3.688, 15.097], [4.482, 4.21, 10.806], [7.038, 2.917, 6.199], [7.847, 9.702, 10.06], [1.665, 5.462, 7.303], [4.769, 1.333, 12.917], [0.509, 5.979, 23.565], [6.892, 2.576, 19.508], [8.06, 7.665, 19.412], [8.149, 7.72, 21.556], [5.428, 0.725, 21.751], [1.935, 8.027, 17.696], [8.193, 2.468, 23.51], [1.505, 3.909, 18.52], [0.503, 2.479, 23.57], [2.9, 0.624, 19.451], [3.021, 7.878, 19.436], [5.394, 9.642, 17.843], [0.316, 9.5, 18.362], [0.502, 9.482, 23.571], [6.901, 4.22, 23.138], [3.271, 4.175, 19.3], [6.89, 9.523, 19.362], [3.88, 2.385, 19.898], [4.222, 9.479, 19.904], [0.493, 9.836, 16.323], [8.149, 4.218, 21.552], [8.193, 9.465, 23.516], [5.428, 4.225, 21.748], [1.651, 7.73, 23.142], [0.178, 0.727, 21.754], [0.051, 2.662, 18.122], [2.899, 7.736, 21.555], [6.722, 5.921, 19.166], [5.173, 4.138, 13.862], [8.149, 0.717, 21.558], [5.428, 7.728, 21.75], [9.433, 2.548, 19.823], [7.915, 4.279, 19.463], [0.176, 7.73, 21.755], [4.313, 2.476, 22.037], [6.899, 7.72, 23.14], [8.539, 5.483, 13.55], [5.517, 2.299, 15.838], [1.649, 0.73, 23.145], [8.198, 5.964, 23.511], [9.564, 2.474, 22.039], [8.431, 9.15, 15.82], [5.752, 2.473, 23.565], [2.944, 9.481, 23.515], [9.187, 5.985, 19.911], [8.824, 3.878, 17.524], [3.381, 8.017, 16.082], [9.291, 0.469, 15.758], [5.643, 6.053, 17.337], [7.082, 5.045, 16.445], [9.405, 9.417, 19.892], [7.834, 0.837, 19.361], [2.9, 4.228, 21.552], [2.95, 5.98, 23.506], [2.947, 2.483, 23.513], [9.566, 5.974, 22.038], [7.491, 1.218, 15.312], [4.952, 9.112, 15.974], [9.323, 8.046, 17.76], [9.562, 9.477, 22.042], [6.898, 0.72, 23.142], [1.129, 1.01, 18.565], [5.756, 5.974, 23.562], [4.316, 5.977, 22.033], [3.719, 6.019, 19.934], [0.178, 4.225, 21.754], [1.668, 9.397, 19.817], [0.067, 2.182, 16.124], [1.654, 4.227, 23.14], [4.312, 9.477, 22.04], [5.751, 9.473, 23.568], [2.899, 0.734, 21.558], [3.465, 7.328, 13.078], [10.47, 3.976, 13.758], [4.036, 3.86, 15.46], [3.781, 0.27, 17.765], [9.019, 4.164, 13.8], [6.467, 1.458, 16.243], [4.503, 7.703, 18.032], [1.176, 1.985, 15.278], [9.207, 0.667, 17.783], [6.57, 0.796, 17.469], [6.351, 2.543, 13.685], [8.159, 4.234, 16.293], [2.281, 9.216, 14.896], [6.379, 7.087, 13.131], [1.324, 10.049, 15.228], [2.262, 2.701, 15.282], [7.08, 7.814, 17.347], [0.897, 0.736, 14.556], [8.282, 8.311, 16.846], [4.493, 4.431, 17.753]]}, "structure_after_r2SCAN": {"cell_angstrom": [10.5, 10.5, 29.0], "elements": "O O Si O O Si O O O O Si Si O Si O O Si Si Si O Si O O O Si Si O O O O Si Si O O O O Si O O O O O Si O Si Si O Si O O O O Si O O O O O O O O Si O Si Si Si O O Si O O O O O Hf O O O O O O Hf Hf Hf Hf O Hf Hf O O O O O O O Hf O Hf O O O O O O Hf O Hf Hf O O Hf O Hf O O O O O Hf Hf Hf O O Hf O O O Hf O O O Hf Hf O O Hf O O O O Hf Hf O O O O Lu O B B O B O O Lu B O O B O O O B O", "tags": "10011100110111100111001010010100011010000001010000110001011001111111010121122121211112211111222221211221122211222122111111112222111221221211222211111111111111111111", "positions_angstrom": [[8.792, 7.234, 11.752], [4.109, 6.675, 7.558], [1.584, 4.051, 8.081], [9.201, 9.706, 12.38], [7.019, 5.252, 11.323], [0.958, 4.191, 12.395], [2.352, 7.379, 5.805], [8.678, 5.124, 7.698], [3.166, 2.023, 10.101], [8.511, 3.475, 9.724], [1.629, 8.667, 6.526], [7.694, 6.217, 12.46], [0.768, 8.09, 12.725], [1.603, 8.734, 9.737], [6.987, 0.589, 11.981], [1.655, 8.47, 8.152], [7.398, 9.168, 8.614], [2.057, 7.19, 12.217], [8.344, 0.074, 11.28], [2.373, 3.426, 12.154], [3.836, 0.393, 6.383], [2.869, 3.189, 7.613], [4.094, 5.816, 15.558], [0.127, 3.354, 7.917], [5.033, 7.528, 12.431], [7.943, 5.652, 6.334], [7.91, 9.407, 5.514], [0.068, 8.733, 10.317], [6.96, 10.434, 7.694], [2.348, 7.618, 10.677], [5.672, 6.67, 7.978], [6.789, 10.482, 6.073], [5.194, 10.15, 5.833], [2.381, 10.129, 9.928], [5.174, 9.109, 12.337], [5.534, 3.272, 6.74], [9.953, 8.36, 11.792], [0.074, 8.82, 6.038], [6.182, 8.06, 8.674], [6.534, 6.389, 6.647], [7.602, 4.289, 5.462], [2.514, 9.981, 6.131], [3.943, 3.288, 6.384], [4.971, 0.161, 10.324], [9.007, 8.393, 6.24], [5.358, 0.147, 11.903], [3.984, 0.674, 7.989], [2.973, 6.073, 6.552], [8.116, 2.613, 7.365], [3.692, 1.853, 5.629], [10.546, 3.727, 11.138], [2.065, 4.324, 9.641], [9.042, 3.619, 8.213], [3.614, 4.779, 5.73], [7.008, 1.477, 5.429], [4.937, 6.752, 11.012], [8.846, 6.849, 5.687], [1.44, 5.729, 12.363], [8.427, 3.144, 12.521], [8.65, 8.45, 7.838], [5.913, 5.393, 8.946], [3.622, 0.605, 9.557], [9.274, 1.315, 10.861], [9.166, 2.924, 11.084], [3.057, 3.504, 10.663], [5.599, 5.341, 10.538], [8.46, 3.438, 14.844], [4.542, 4.146, 10.759], [7.038, 2.917, 6.199], [7.881, 9.626, 10.069], [1.665, 5.462, 7.303], [4.77, 1.258, 12.837], [0.485, 5.59, 23.146], [6.888, 2.214, 19.122], [8.045, 7.301, 19.008], [8.125, 7.331, 21.137], [5.404, 0.336, 21.332], [1.908, 7.666, 17.262], [8.169, 2.08, 23.092], [1.459, 3.492, 18.152], [0.479, 2.09, 23.151], [2.883, 0.226, 19.018], [2.975, 7.502, 19.013], [5.414, 9.255, 17.444], [0.304, 9.106, 17.91], [0.478, 9.093, 23.153], [6.877, 3.831, 22.719], [3.213, 3.777, 18.921], [6.882, 9.14, 18.975], [3.842, 1.987, 19.48], [4.191, 9.092, 19.501], [0.455, 9.454, 15.852], [8.125, 3.829, 21.134], [8.169, 9.076, 23.098], [5.404, 3.836, 21.329], [1.627, 7.341, 22.724], [0.154, 0.338, 21.335], [0.024, 2.238, 17.728], [2.875, 7.347, 21.137], [6.646, 5.59, 18.887], [5.235, 4.004, 13.663], [8.125, 0.328, 21.139], [5.404, 7.339, 21.331], [9.424, 2.09, 19.429], [7.846, 3.94, 19.066], [0.152, 7.341, 21.337], [4.289, 2.087, 21.618], [6.875, 7.332, 22.722], [8.574, 5.382, 13.493], [5.543, 2.06, 15.592], [1.625, 0.341, 22.727], [8.174, 5.575, 23.092], [9.54, 2.085, 21.621], [8.368, 8.761, 15.41], [5.728, 2.084, 23.146], [2.92, 9.092, 23.097], [9.168, 5.608, 19.494], [8.861, 3.51, 17.229], [3.402, 7.698, 15.651], [9.256, 0.056, 15.284], [5.561, 5.694, 17.037], [7.081, 4.687, 16.307], [9.4, 9.021, 19.474], [7.839, 0.468, 18.947], [2.876, 3.839, 21.133], [2.925, 5.591, 23.087], [2.923, 2.094, 23.095], [9.542, 5.585, 21.62], [7.482, 0.922, 15.018], [5.041, 8.688, 15.568], [9.303, 7.66, 17.33], [9.538, 9.088, 21.624], [6.874, 0.331, 22.724], [1.131, 0.594, 18.096], [5.732, 5.585, 23.143], [4.292, 5.588, 21.615], [3.684, 5.638, 19.506], [0.154, 3.836, 21.335], [1.634, 9.014, 19.398], [-0.034, 1.825, 15.718], [1.63, 3.838, 22.722], [4.288, 9.088, 21.622], [5.727, 9.084, 23.15], [2.875, 0.345, 21.14], [3.488, 7.262, 13.094], [10.501, 3.911, 13.663], [3.986, 3.537, 15.155], [3.757, -0.181, 17.337], [9.039, 4.038, 13.651], [6.459, 1.163, 15.945], [4.467, 7.368, 17.634], [1.104, 1.67, 14.918], [9.181, 0.252, 17.339], [6.534, 0.453, 17.137], [6.448, 2.438, 13.513], [8.157, 3.912, 16.074], [2.436, 9.12, 14.598], [6.413, 7.005, 13.136], [1.349, 9.797, 14.845], [2.191, 2.379, 14.992], [7.053, 7.427, 16.977], [0.871, 0.45, 14.151], [8.244, 7.926, 16.446], [4.452, 4.036, 17.398]]}, "run_times": ["melt and quench of 2 cells with the learned potential PET-MAD, 64 runs (164 atoms): 1,990 to 3,538 s each on 4 vCPUs (AMD EPYC, Intel Xeon).", "r²SCAN relaxation, 128 runs (164 atoms): 103 to 1,039 s each on 16 vCPUs (AMD EPYC, Intel Xeon).", "HSE06 single point, 4 runs (164 atoms): 439 to 869 s each on 16 vCPUs (AMD EPYC, Intel Xeon)."]}